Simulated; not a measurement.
{"formula": "KCuMnSe3", "space_group": "P2_1/m", "property": "electric field gradients and quadrupole couplings", "method": {"name": "r²SCAN", "program": "dft", "known_error": "In our tests on 74 crystals, none a known magnet or with a U, 83 quadrupole couplings lay typically 10% from the measured ones, but small ones can be far off, and in four salts with nearly degenerate d orbitals Fe's Mössbauer splittings were mostly 1.6 to 3 times too large."}, "notes": ["The gradients are for atoms at rest. Vzz is the tensor's principal value of largest size. A coupling is the size of eQVzz/h, for the isotope's tabulated quadrupole moment Q (Stone, IAEA, INDC(NDS)-0833, 2021). A site's number counts its element's sites in the structure's order.", "The gradients are those of the magnetic state, whose order, uneven filling of the orbitals or slight distortion can give a site a gradient or an asymmetry that the structure's symmetry forbids. Where it makes a site's atoms differ, the largest is given. An NQR line leaves out the hyperfine field of that order, which would split it.", "The remaining notes are on the crystal's structure and ground state.", "Without a U, r²SCAN can turn an insulating sulfide or selenide with moments into a metal, as r²SCAN did GaV₄S₈ in our tests, though most such metals had no gap in HSE06 either.", "r²SCAN can give a metal moments that are too large, or that the real one lacks, and can choose the wrong order."], "caution": "Some of these results are doubtful; see the notes after them.", "structure": {"cell": {"a": 8.513, "b": 3.793, "c": 9.29, "beta": 111.2}, "sites": [["K", "2e", 0.222, 0.25, 0.261], ["Cu", "2e", 0.0726, 0.25, 0.5946], ["Mn", "2e", 0.6786, 0.25, 0.1494], ["Se", "2e", 0.1277, 0.25, 0.869], ["Se", "2e", 0.5278, 0.25, 0.8603], ["Se", "2e", 0.7673, 0.25, 0.4412]], "relaxed_in": "r²SCAN", "starting_structure": "a calculated one from the Alexandria database"}, "values": {"sites": {"K": {"Vzz_1e21_V_per_m2": -1.19, "asymmetry": 0.78, "isotope": "39K", "quadrupole_coupling_size_MHz": 1.73, "highest_NQR_line_MHz": 0.95}, "Cu": {"Vzz_1e21_V_per_m2": 2.03, "asymmetry": 0.75, "Vzz_axis": "at 90° to its shortest bond (to Se)", "isotope": "63Cu", "quadrupole_coupling_size_MHz": 10.8, "highest_NQR_line_MHz": 5.88}, "Mn": {"Vzz_1e21_V_per_m2": 0.57, "asymmetry": 0.34, "isotope": "55Mn", "quadrupole_coupling_size_MHz": 4.53, "highest_NQR_line_MHz": 1.33}, "Se1": {"Vzz_1e21_V_per_m2": -9.81, "asymmetry": 0.63}, "Se2": {"Vzz_1e21_V_per_m2": -9.8, "asymmetry": 0.32}, "Se3": {"Vzz_1e21_V_per_m2": -6.32, "asymmetry": 0.83}}}, "ground_state": {"method": "r²SCAN", "program": "dft", "energy_above_hull_meV_per_atom": 17, "magnetic_order": "ferromagnetic"}, "notes_on_the_results": {"notes": ["By Löwdin's projections, Cu's d orbitals hold 9.74 electrons, and dxy + dx²−y² − (dxz + dyz)/2 − dz² is +0.04, with z along the axis of Vzz. These counts move charge from anions to cations, so they compare only between sites with like neighbours, and to about 0.03 electron. A positive imbalance makes Vzz more positive, but uneven p orbitals, which aren't counted, often outweigh it.", "At K, Mn, Se1, Se2 and Se3, a coarser mesh of k-points may change the gradient by up to a quarter, or by 0.04 × 10²¹ V/m² where it is small.", "Where the asymmetry is near 1, Vzz's sign and axis say little."]}, "run_times": {"this_property": ["r²SCAN single point with electric field gradients, 2 runs (12 atoms, spin-polarised): 2.1 min (330 k-points) and 2.3 min (700 k-points) on 16 vCPUs (Intel Xeon).", "r²SCAN single point (12 atoms, 432 k-points, spin-polarised): 2.5 min on 16 vCPUs (Intel Xeon).", "Together these used 1.8 vCPU-hours."]}}